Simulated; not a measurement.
{"fragment": "cyclo[CH(SiI2)CHCHCHCH]", "formula": "SiC5H5I2", "face": "PtSi(011)", "about": "Part of a network of reactions for the thermal atomic layer deposition of PtSi on itself. The slab was cut from the crystal at rev-vdW-DF2's lattice (a = 5.657, b = 3.626, c = 5.967 Å), and is 8.2 Å thick, with its lowest 50% of atoms held and Si outermost. In rev-vdW-DF2 it had the lowest surface energy of 37 endings of 9 low-index faces that aren't polar, each in its smallest cell, at chemical potentials midway between those of the film's equilibria with its two neighbouring solids. In rev-vdW-DF2's tests of this slab with Cl, CO and an adatom, a finer k-mesh than the energies' moved an energy of adsorption by up to 0.02 eV (1.4%), and more held layers by 0.11 eV (9.7%), where the percentages are of those energies' mean size.", "method": "Plane-wave PAW DFT. rev-vdW-DF2 made the structures and vibrations, from starts that learned potentials proposed, and r²SCAN+rVV10, optB88-vdW and RPBE are single points on those structures. optB88-vdW is close kin to rev-vdW-DF2, so their agreement shows little, and RPBE has no dispersion, so it binds large fragments too weakly. A star marks what is adsorbed. Each fragment is alone in its cell on a clean face, where a film that grows is crowded and rough. Energies are electronic, with no zero-point energy unless they say so. The slab is Pt48Si48, with its lowest 48 atoms held, in a cell of 1.58 nm² by 25 Å, with a dipole correction. Its k-mesh is 2×2 shifted for structures and 2×2 shifted for energies, which are extrapolated from a Gaussian smearing of 0.2 eV. Each energy had a search for lower electronic states. rev-vdW-DF2's also tested for a magnet, and the other methods have spin only where it found one. Free molecules and solids were relaxed in rev-vdW-DF2 too, in cells and meshes of their own, and each method has one cutoff for them and the slab. Atoms count as bonded within 1.22 times the sum of their covalent radii plus 0.1 Å, and hollows of different stacking aren't told apart. Wavenumbers are with the slab held still, so by the reduced mass the stretch of a bond to one of its atoms is too low, by up to about half where that atom is much the lighter.", "search": "The learned potential PET-MAD relaxed 112 starts, which were made by docking it at random sites. It then tried 96 changes to the lowest. Another learned potential relaxed 144 more starts. DFT relaxed 5 of the proposed structures.", "known_errors": ["Against 9 binding energies of H, O and small molecules on Ru, Rh and Ir, derived from measurements, the mean absolute error was 0.33 eV (29% of the mean size) in rev-vdW-DF2, 0.49 (43%) in r²SCAN+rVV10, 0.33 (29%) in optB88-vdW and 0.29 (25%) in RPBE. In rev-vdW-DF2, all of them were too strong. RPBE's error is mostly that of NH₃ and two alkanes, which it binds too weakly or not at all. In rev-vdW-DF2, 7 differences between them of over 0.2 eV (0.61 on average) were 25% off, and 100% had the right sign. So rev-vdW-DF2 missed our pass mark (0.2 eV and 25%, with differences under 50% off and 85% right in sign). Trends between faces are barely tested. No measured case had a halogen, a precursor or a large ligand, or was on Mo or a compound.", "A random 75 early fragments were searched again, about three times as hard and from another seed. In rev-vdW-DF2 that found a state over 0.1 eV lower (3% of a mean formation energy) in 6 of them, by at most 0.8 eV. The larger ones among them had had about 50 to 65 starts on PET-MAD, where later ones have 112."], "first_starts_that_became_something_else_on_PET-MAD": {"cyclo[CH(SiI)CHCHCHCH]* + I*": 20, "[I][Si]1[CH]2[CH][CH][CH][CH]21* + I*": 6, "cyclo[CH(Si)CHCHCHCH]* + 2 I*": 2, "[I][Si]1([I])[CH]2[CH][CH][CH][CH]21*": 1, "others": 1}, "formation_energy_eV": {"reaction": "2 HI(g) + SiH4(g) + 5 CH4(g) → cyclo[CH(SiI2)CHCHCHCH]* + 10.5 H2(g)", "rev-vdW-DF2": 1.84, "r²SCAN+rVV10": 2.21, "optB88-vdW": 1.8, "RPBE": 4.62, "range": "2.82 eV, 108% of their mean size (0.41 eV without RPBE)", "signs": "agree"}, "in_rev-vdW-DF2": {"bonded": "I to 1 Si; Si to 1 Pt; C to 1 Si (×2)", "bonds_to_the_slab_Å": {"I1–Si(s)": [3.06], "Si2–Pt(s)": [2.37], "C6–Si(s)": [2.0], "C12–Si(s)": [1.97]}, "own_bonds_Å": {"I1–Si2": 2.56, "Si2–I3": 2.53, "Si2–C4": 1.89, "C4–C6": 1.56, "C6–C8": 1.5, "C8–C10": 1.35, "C4–C12": 1.56, "C10–C12": 1.5}, "bader_charge_e": -0.8, "bader_charges_e": {"I1": -0.37, "Si2": 1.64, "I3": -0.44, "C4": -0.63, "C6": -0.55, "C8": -0.04, "C10": -0.04, "C12": -0.57}, "work_function_eV": {"clean": 5.07, "with_it": 4.65}, "d_band_centre_of_the_bonded_atoms_when_clean_eV": -3.52, "largest_move_of_a_slab_atom_Å": 0.21, "poses_and_their_eV_above_it_on_the_structures_mesh": [["I to 1 Si; Si to 1 Pt; C to 1 Si (×2)", 0.0], ["Si to 1 Pt; C to 1 Si (×2)", 0.17], ["I to 1 Si; Si to 1 Pt; C to 1 Si (×2)", 0.22], ["I to 1 Si; Si to 1 Pt; C to 1 Si (×2)", 0.26]], "structure_Å": "I1 0.00 0.00 2.42; Si2 2.24 0.81 1.47; I3 2.32 3.14 2.44; C4 3.68 -0.02 2.37; H5 3.56 -0.02 3.47; C6 4.95 0.82 2.00; H7 5.10 1.69 2.66; C8 6.03 -0.21 2.04; H9 7.10 0.05 2.02; C10 5.54 -1.47 2.02; H11 6.15 -2.37 1.99; C12 4.05 -1.47 1.91; H13 3.54 -2.25 2.51; Si(s) -1.21 1.11 -0.16; Pt(s) 2.79 0.39 -0.81; Si(s) 4.90 1.45 0.10; Si(s) 3.64 -1.77 0.00"}, "run_times": ["a search for a fragment's poses with the learned potential PET-MAD (109 atoms): 660 s on 16 vCPUs (AMD EPYC).", "relaxations with a learned potential, and not DFT (109 atoms): 33 s on one shared H100.", "rev-vdW-DF2 relaxation of a slab, 6 runs (96 to 109 atoms): 43 to 627 s each on 16 vCPUs (AMD EPYC, Intel Xeon).", "rev-vdW-DF2 single point on a slab, with a search for lower electronic states, 3 runs (96 to 109 atoms): 25 to 558 s each on 16 vCPUs (AMD EPYC, Intel Xeon).", "r²SCAN+rVV10 single point on a slab, with a search for lower electronic states, 2 runs (96 to 109 atoms): 137 to 515 s each on 16 vCPUs (AMD EPYC, Intel Xeon).", "optB88-vdW single point on a slab, with a search for lower electronic states, 2 runs (96 to 109 atoms): 42 to 91 s each on 16 vCPUs (AMD EPYC, Intel Xeon).", "RPBE single point on a slab, with a search for lower electronic states, 2 runs (96 to 109 atoms): 25 to 43 s each on 16 vCPUs (AMD EPYC, Intel Xeon).", "rev-vdW-DF2 force constants of an adsorbate by finite differences in the DFT code, 3 runs (109 atoms): 726 to 1,255 s each on 16 vCPUs (AMD EPYC, Intel Xeon)."]}